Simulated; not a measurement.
{"molecule": "W(O)Me2", "what": "The cross section and rate for the ionisation of dimethyloxotungsten by electrons, with its polarisability, in the gas", "formula": "C2H6OW", "ligands": {"Me": "methyl"}, "about": "Each species is calculated as one molecule in vacuum, in its lowest form found. Molecules are chosen to fill series, and some have never been made.", "series": ["The ions of M(O)Me2, in the gas", "The ions of W(O)X2, in the gas", "The ions of WOₙMe2, in the gas", "The ions of W(O)Meₙ, in the gas"], "method": {"structure": "The lowest form found of the neutral, a triplet, from starts that the learned potential OrbMol-v2 proposed. It was relaxed in ωB97X-D3(BJ), in PySCF.", "cross_section": "The binary-encounter-Bethe (BEB) model of Kim and Rudd (Phys. Rev. A 50, 3954), a formula with no fitted constant, on the binding and kinetic energies of Hartree–Fock orbitals from PySCF 2.15.1. Those are in def2-TZVP. The level with the largest share (99%) of the orbital that ωB97X-D3(BJ)'s ion lacks is moved to ωB97M-V's vertical ionisation energy, as is any that lies above that, and the others keep Hartree–Fock's energies, which are often too deep. The rates depend strongly on those levels, so they're rougher than the peak. It's the total over all the ions that a collision gives, but leaves out excitation followed by autoionisation. Orbitals of like energies are listed together. Atoms beyond Ne have that basis uncontracted, and SBKJC core potentials, after Huo and Kim (Chem. Phys. Lett. 319, 576). Ionisation from those cores is left out.", "on_G₀W₀'s_levels": "The same sum, on ωB97X-D3(BJ)'s orbitals in that basis, with their binding energies from PySCF's G₀W₀ (density-fitted, by analytic continuation), and with no level moved. Each estimates a band of the photoelectron spectrum, without spin–orbit coupling, though beyond about 20 eV a real band often breaks up into satellites. Levels that DFT puts deeper than 40 eV only keep DFT's energies, and are marked so. A level's make-up is Löwdin's, in the free atoms' orbitals. Each spin has levels of its own, which only roughly stand for the ion's multiplets.", "dipole_and_polarisability": "ωB97M-V without its VV10 term, in PySCF, with all electrons in x2c-TZVPPall and diffuse functions. The polarisability is the electronic part alone, from the dipole in small static fields."}, "checks_against_measurements": ["On 1 measured peak cross section of a transition metal's compound, BEB on Hartree–Fock's levels is off by 0.30 Å² (2.0%), but that is too few to judge. BEB on G₀W₀'s levels is off by 9.7%.", "The rates, and the cross sections away from the peak, aren't checked.", "On 23 measured first photoelectron bands of transition metals' compounds (mostly closed shells), G₀W₀ is off by a mean of 0.25 eV (2.6%) and at most 0.7 eV, which passes the limit of 5% that was set beforehand. Their deeper levels aren't checked.", "On 16 measured polarisabilities (of hydrides, halides, three metallocenes and OsO4), ωB97M-V is off by a mean of 0.31 Å³ (3.6%), which passes the limit of 6% that was set beforehand, as do its trends. It had no case like this one, so this counts as unchecked."], "doubts": ["Some of these results are doubtful; see the notes after them."], "vertical_ionisation_energy_eV": {"ωB97M-V": 8.4, "PBE0-D3(BJ)": 8.36, "r²SCAN-D4": 8.22, "B2GP-PLYP-D3(BJ)": 8.25, "CCSD(T)": 8.36}, "Hartree–Fock_orbitals_[binding_eV,kinetic_eV,electrons]": [[10.3, 35.4, 1], [10.4, 46.1, 1, "moved to the ionisation energy"], [10.8, 38.9, 1], [11.1, 37.3, 1], [12.3, 31.2, 1], [12.6, 32.5, 1], [12.7, 46.4, 1], [13.9, 44.2, 1], [14.4, 46.3, 1], [14.5, 53.9, 2], [14.7, 49.7, 1], [15.1, 25.0, 2], [15.3, 27.9, 3], [15.4, 33.1, 2], [15.6, 40.4, 1], [25.2, 33.2, 4], [32.5, 80.3, 1], [33.9, 83.4, 1], [52.1, 50.9, 2], [54.6, 49.2, 1], [56.3, 49.2, 3], [93.6, 36.9, 1], [95.9, 36.3, 1], [304.9, 435.9, 4], [559.4, 794.6, 2]], "BEB_cross_section_Å²": {"10 eV": 0.128, "12 eV": 0.484, "15 eV": 1.49, "20 eV": 4.27, "30 eV": 8.06, "50 eV": 11.2, "70 eV": 11.9, "100 eV": 11.7, "200 eV": 9.44, "500 eV": 5.62, "1000 eV": 3.43}, "its_peak": {"eV": 77, "Å²": 11.9}, "BEB_rate_coefficient_for_Maxwellian_electrons_m³_per_s": {"kT = 2 eV": {"value": 3e-16, "with_the_methods'_highest_and_lowest_ionisation_energies": [3e-16, 3.1e-16]}, "kT = 3 eV": {"value": 2.3e-15, "with_the_methods'_highest_and_lowest_ionisation_energies": [2.3e-15, 2.4e-15]}, "kT = 5 eV": {"value": 1.5e-14, "with_the_methods'_highest_and_lowest_ionisation_energies": [1.5e-14, 1.5e-14]}, "kT = 10 eV": {"value": 8.1e-14, "with_the_methods'_highest_and_lowest_ionisation_energies": [8.1e-14, 8.1e-14]}}, "on_G₀W₀'s_levels": {"G₀W₀_levels_[binding_eV,kinetic_eV,electrons,make-up]": [[8.2, 45.3, 1, "89% W 5d"], [9.0, 35.1, 1, "68% W 5d, 25% W 6s"], [10.0, 40.4, 2, "62% C 2p, 23% O 2p"], [11.3, 32.2, 1, "64% C 2p"], [11.6, 32.6, 1, "62% C 2p"], [12.7, 55.0, 3, "68% O 2p"], [12.8, 46.4, 2, "48% O 2p, 20% W 5d"], [12.9, 58.1, 1, "58% O 2p"], [14.2, 26.1, 4, "55% C 2p, 35% H 1s"], [14.2, 30.5, 3, "47% C 2p, 28% H 1s"], [14.4, 30.9, 1, "48% C 2p, 28% H 1s"], [22.1, 34.1, 4, "52% C 2s, 41% H 1s"], [27.9, 83.3, 2, "81% O 2s"], [48.1, 50.5, 2, "99% W 5p", "DFT's"], [49.9, 49.5, 4, "96% W 5p", "DFT's"], [85.0, 37.2, 2, "96% W 5s", "DFT's"], [279.0, 435.5, 4, "99% C 1s", "DFT's"], [523.1, 793.9, 2, "100% O 1s", "DFT's"]], "BEB_cross_section_Å²": {"10 eV": 0.234, "12 eV": 0.848, "15 eV": 2.43, "20 eV": 5.67, "30 eV": 9.89, "50 eV": 13.1, "70 eV": 13.8, "100 eV": 13.4, "200 eV": 10.7, "500 eV": 6.29, "1000 eV": 3.82}, "its_peak": {"eV": 73, "Å²": 13.8}, "BEB_rate_coefficient_for_Maxwellian_electrons_m³_per_s": {"kT = 2 eV": 4.8e-16, "kT = 3 eV": 3.5e-15, "kT = 5 eV": 2.1e-14, "kT = 10 eV": 1e-13}, "agreement": "Its first level, at 8.24 eV, is 2% below ωB97M-V's vertical ionisation energy without its spin–orbit shift. Its peak is 16% above that on Hartree–Fock's levels, and its rate at kT = 3 eV is 49% above theirs."}, "in_ωB97M-V": {"dipole_moment_D": 2.56, "mean_polarisability_Å³": 10.7}, "atoms_in_ωB97X-D3(BJ)_Å": "W 0.000 0.000 0.000; O 1.620 -0.167 0.444; C -1.064 1.792 0.464; H -0.441 2.522 0.986; H -1.932 1.577 1.102; H -1.443 2.269 -0.450; C -1.004 -1.579 -1.028; H -1.868 -1.935 -0.451; H -0.351 -2.438 -1.211; H -1.381 -1.234 -2.001", "notes_on_the_results": {"doubts": ["The singlet of W(O)Me2 lies too close to its triplet to be sure of its spin."]}, "run_times": ["ωB97X-D3(BJ) relaxations of a neutral species, with its vibrations, and its single points in four functionals and with spin–orbit coupling, and its ions at that structure, its Hartree–Fock orbitals and its dipole in small fields, in PySCF (10 atoms): 1,374 s on 4 vCPUs (AMD EPYC).", "ωB97X-D3(BJ) single points of a neutral and its cation, with the neutral's Hartree–Fock orbitals and G0W0 levels, in PySCF (10 atoms): 32 s on 4 vCPUs (AMD EPYC)."]}